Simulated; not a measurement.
{"formula": "Ca2(SO4)(OH)2", "space_group": "C2/c", "property": "band gap", "method": {"name": "HSE06, without phonons or spin–orbit coupling, but for the values that name the coupling", "program": "dft"}, "notes": ["Coordinates of k are in the reciprocal axes of the conventional cell."], "structure": {"cell": {"a": 11.504, "b": 8.101, "c": 6.676, "beta": 117.57}, "sites": [["Ca", "8f", 0.2482, 0.0959, 0.3168], ["H", "8f", 0.086, 0.3621, 0.1895], ["S", "4e", 0, 0.813, 0.25], ["O", "8f", 0.0495, 0.2894, 0.6239], ["O", "8f", 0.1084, 0.0795, 0.9109], ["O", "8f", 0.1773, 0.3671, 0.3005]], "relaxed_in": "r²SCAN", "starting_structure": "a calculated one from the Open Quantum Materials Database"}, "values": {"band_gap_eV": 7.07, "gap_type": "indirect", "valence_top_at": "zone-boundary point k = (0.5, 0.5, −0.5)", "conduction_bottom_at": "Γ", "least_direct_gap_eV": 7.25, "least_direct_gap_at": "Γ", "band_gap_with_spin_orbit_eV": 7.07}, "ground_state": {"method": "r²SCAN", "program": "dft", "energy_above_hull_meV_per_atom": 10, "band_gap_eV": 5.88, "magnetic_order": "none"}, "notes_on_the_results": {"notes": ["Spin–orbit coupling doesn't change the gap in r²SCAN on this structure, and so is taken not to change HSE06's."], "on_the_method": {"known_error": "In our tests on 19 crystals other than halides to which it gave over 6 eV, HSE06 missed the measured gap, mostly an edge of absorption, by 0.65 eV on average, and was usually too narrow."}}, "run_times": {"this_property": ["HSE06 single point with band energies (22 atoms, 3×3×3 k-mesh, bands at 5 k-points): 15 s on 16 vCPUs (Intel Xeon).", "r²SCAN+SOC single point with band energies (22 atoms, 36 k-points, with a search for the band edges over many further k-points): 18 s on 16 vCPUs (Intel Xeon).", "Together these used 8.8 vCPU-minutes.", "Of these, the runs added for a study of the band edges with spin–orbit coupling (methods run: r²SCAN+SOC) used 4.8 vCPU-minutes.", "A calculation may also rest on runs that weren't added for it."]}}